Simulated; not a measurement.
{"formula": "La2Ni3Rh", "space_group": "R-3m", "property": "relaxed structure and formation energy", "method": {"name": "r²SCAN", "program": "dft", "known_error": "On alloys and other crystals with few anions or none in our tests, it missed measured formation enthalpies by 0.05 eV per atom and volumes by 1.5% on average. Its competing phases and elements may have used any of our builds. Put on one zero, their energies agreed within 0.13 meV per atom in nine of ten, but about one magnetic run in fifty ended in another state."}, "notes": ["A learned potential took the relaxation's first steps, and DFT finished it. No distortion of lower symmetry was looked for, except any that an order of spins or orbitals brings, so the crystal may be unstable against one.", "The hull is built from a list of measured and predicted phases of these elements, in the same method. Most of those were relaxed by a learned potential and then loosely by DFT, which in a few left the potential's cell as it was.", "In our tests the cohesive energies of 22 transition metals missed by 0.4 eV per atom on average, and a compound carries its elements' errors in proportion.", "The states at the Fermi level are averaged over about 0.1 eV.", "The formation energy is relative to double hcp La, ferromagnetic fcc Ni and fcc Rh.", "Our list of phases has no other structure of this formula, so none was compared."], "values": {"formation_energy_eV_per_atom": -0.405, "energy_above_hull_meV_per_atom": 42, "cohesive_energy_eV_per_atom": 4.95, "band_gap_eV": 0.0, "states_at_fermi_level_per_eV_per_atom": 0.67, "unenhanced_sommerfeld_coefficient_mJ_per_K2_per_mol_of_atoms": 1.58, "density_g_per_cm3": 9.16, "volume_Å3_per_atom": 16.82, "magnetic_order": "none", "dimensions_of_bonding": 3, "is_polar": false, "nearest_neighbours_Å": {"Ni–Ni": 2.57, "Ni–Rh": 2.66, "La–Rh": 3.02}, "neighbours": {"La": "3 Rh at 3.02 Å, 9 Ni (6 at 3.04 and 3 at 3.16 Å) and 4 La (3 at 3.19 and 1 at 3.25 Å)", "Ni": "4 Ni at 2.57 Å, 2 Rh at 2.66 Å and 6 La (4 at 3.04 and 2 at 3.16 Å) [icosahedron]", "Rh": "6 Ni at 2.66 Å and 6 La at 3.02 Å [icosahedron]"}, "lowest_mixture_of_other_formulas": [{"formula": "La2Ni7", "space_group": "P6_3/mmc", "share_of_atoms": 0.441, "formation_energy_eV_per_atom": -0.257, "structure_is_from": "the Materials Project"}, {"formula": "LaRh", "space_group": "P6_3/mmc", "share_of_atoms": 0.333, "formation_energy_eV_per_atom": -0.812, "structure_is_from": "Alexandria"}, {"formula": "La7Ni16", "space_group": "I-42m", "share_of_atoms": 0.226, "formation_energy_eV_per_atom": -0.278, "structure_is_from": "the Materials Project"}], "energy_above_that_mixture_meV_per_atom": 42}, "structure": {"cell": {"a": 5.138, "c": 13.242}, "sites": [["La", "6c", 0, 0, 0.3774], ["Ni", "9d", 0.5, 0, 0.5], ["Rh", "3a", 0, 0, 0]], "relaxed_in": "r²SCAN", "before_relaxation": {"source": "a calculated one from the Alexandria database", "space_group": "R-3m", "cell": {"a": 5.189, "c": 13.302}, "sites": [["La", "6c", 0, 0, 0.3768], ["Ni", "9d", 0.5, 0, 0.5], ["Rh", "3a", 0, 0, 0]]}}, "notes_on_the_results": {"notes": ["The relaxed crystal is itself among the listed phases, one from Alexandria.", "No lower state came from starting with parallel or opposed spins."]}, "run_times": {"relaxation_and_ground_state": ["The learned potential PET-OMat, first guess at the structure, which DFT may not use (6 atoms): 10 s on 4 vCPUs (AMD EPYC).", "r²SCAN single point, 12 runs: from 4 s (6 atoms, 432 k-points, light settings) to 54 s (12 atoms, 216 k-points, spin-polarised, light settings) on 4 vCPUs, summing to 3.0 min.", "r²SCAN single point (12 atoms, 216 k-points, spin-polarised, light settings): 30 s on 16 vCPUs (AMD EPYC).", "r²SCAN relaxation (6 atoms, 7×7×7 k-mesh, 5 steps): 10 s on 4 vCPUs (AMD EPYC 9R45).", "r²SCAN single point with band energies (6 atoms, 448 k-points, bands at 247 k-points): 38 s on 4 vCPUs (AMD EPYC 7R43).", "Together these used 24 vCPU-minutes."]}}